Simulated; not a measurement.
{"formula": "La5Sc3", "space_group": "Cmmm", "property": "Bader charges", "method": {"name": "r²SCAN, with Bader's analysis of the density", "program": "our DFT code", "known_error": "In our tests on over 100 crystals, our DFT code's and VASP's mean charges of an element differed by 0.01 e in the median, and by about 0.3 e at most, in perchlorates, where our DFT code's match a calculation with all the electrons."}, "notes": ["Sites are numbered by element in the order of the structure's list, and are given only where an element's atoms differ by 0.05 e or more.", "A Bader charge is not an oxidation state: in a salt it's usually smaller, and in an alloy it also counts how the atoms share the space.", "Our own script averages the atoms' charges, and gives any maximum of the density on a bond between two like atoms of a non-metal or metalloid to those atoms.", "Electrons between the atoms, as in an electride, count as an atom's unless the density has a maximum there."], "structure": {"cell": {"a": 9.811, "b": 10.173, "c": 5.15}, "sites": [["La", "2a", 0, 0, 0], ["La", "4e", 0.25, 0.25, 0], ["La", "4h", 0.26, 0, 0.5], ["Sc", "2b", 0.5, 0, 0], ["Sc", "4j", 0, 0.2548, 0.5]], "relaxed_in": "r²SCAN", "starting_structure": "a calculated one from the Alexandria database"}, "values": {"mean_charges_e": {"La": 0.0, "Sc": 0.0}, "charges_of_unlike_sites_e": {"La1": -0.1, "La2": 0.02, "La3": 0.03, "Sc1": 0.09, "Sc2": -0.04}, "mean_basin_volumes_Å3": {"La": 34.8, "Sc": 27.7}}, "ground_state": {"method": "r²SCAN", "program": "our DFT code", "energy_above_hull_meV_per_atom": 81, "magnetic_order": "none"}, "run_times": {"this_property": ["Our DFT code, r²SCAN single point with Bader charges (8 atoms, 350 k-points): 39 s on 4 vCPUs (AMD EPYC)."]}}